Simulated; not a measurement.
{"formula": "MgMnV5O12", "space_group": "P1", "property": "electric field gradients and quadrupole couplings", "method": {"name": "r²SCAN+U (U = 1.7 eV on Mn and 1 eV on V)", "program": "dft", "known_error": "In our tests on 74 crystals, none a known magnet or with a U, 83 quadrupole couplings lay typically 10% from the measured ones, but small ones can be far off, and in four salts with nearly degenerate d orbitals Fe's Mössbauer splittings were mostly 1.6 to 3 times too large."}, "notes": ["The gradients are for atoms at rest. Vzz is the tensor's principal value of largest size. A coupling is the size of eQVzz/h, for the isotope's tabulated quadrupole moment Q (Stone, IAEA, INDC(NDS)-0833, 2021). A site's number counts its element's sites in the structure's order.", "The gradients are those of the magnetic state, whose order, uneven filling of the orbitals or slight distortion can give a site a gradient or an asymmetry that the structure's symmetry forbids. Where it makes a site's atoms differ, the largest is given. An NQR line leaves out the hyperfine field of that order, which would split it.", "The remaining notes are on the crystal's structure and ground state.", "In our tests on oxides, the gap in r²SCAN with a U missed measured ones by 0.5 eV on average, and was about as often too wide as too narrow.", "r²SCAN+U can choose the wrong magnetic order, or give one to a crystal that really has none."], "caution": "Some of these results are doubtful; see the notes after them.", "structure": {"cell": {"a": 5.445, "b": 6.962, "c": 6.969, "alpha": 75.35, "beta": 71.5, "gamma": 71.47}, "sites": [["Mg", "1a", -0.0058, 0.0055, -0.0047], ["Mn", "1a", 0.9957, 0.6193, 0.381], ["V", "1a", 0.0057, 0.5415, 0.8983], ["V", "1a", 0.4973, 0.8084, 0.1947], ["V", "1a", 0.4878, 0.3426, 0.1075], ["V", "1a", 0.5294, 0.8782, 0.6647], ["V", "1a", 0.9868, 0.1007, 0.4675], ["O", "1a", 0.0665, 0.3226, 0.3292], ["O", "1a", 0.0917, 0.9318, 0.2925], ["O", "1a", 0.1359, 0.0214, 0.6691], ["O", "1a", 0.3526, 0.458, 0.8812], ["O", "1a", 0.4098, 0.8645, 0.9328], ["O", "1a", 0.4191, 0.5409, 0.2496], ["O", "1a", 0.5643, 0.7535, 0.463], ["O", "1a", 0.5705, 0.0731, 0.143], ["O", "1a", 0.6491, 0.121, 0.5611], ["O", "1a", 0.8591, 0.326, 0.9735], ["O", "1a", 0.8981, 0.6897, 0.6759], ["O", "1a", 0.9002, 0.7203, 0.0768]], "relaxed_in": "r²SCAN+U (U = 1.7 eV on Mn and 1 eV on V)", "starting_structure": "a calculated one from the Materials Project"}, "values": {"sites": {"Mg": {"Vzz_1e21_V_per_m2": 1.26, "asymmetry": 0.53, "isotope": "25Mg", "quadrupole_coupling_size_MHz": 6.05, "highest_NQR_line_MHz": 1.73}, "Mn": {"Vzz_1e21_V_per_m2": -4.21, "asymmetry": 0.63, "isotope": "55Mn", "quadrupole_coupling_size_MHz": 33.6, "highest_NQR_line_MHz": 9.45}, "V1": {"Vzz_1e21_V_per_m2": 3.29, "asymmetry": 0.88, "Vzz_axis": "at 58° to its shortest bond (to O)", "isotope": "51V", "quadrupole_coupling_size_MHz": 4.14, "highest_NQR_line_MHz": 0.813}, "V2": {"Vzz_1e21_V_per_m2": -5.31, "asymmetry": 0.24, "Vzz_axis": "towards a neighbouring O", "isotope": "51V", "quadrupole_coupling_size_MHz": 6.68, "highest_NQR_line_MHz": 1.42}, "V3": {"Vzz_1e21_V_per_m2": 4.91, "asymmetry": 0.58, "Vzz_axis": "at 81° to its shortest bond (to O)", "isotope": "51V", "quadrupole_coupling_size_MHz": 6.17, "highest_NQR_line_MHz": 1.28}, "V4": {"Vzz_1e21_V_per_m2": -4.63, "asymmetry": 0.19, "Vzz_axis": "at 16° to its shortest bond (to O)", "isotope": "51V", "quadrupole_coupling_size_MHz": 5.82, "highest_NQR_line_MHz": 1.24}, "V5": {"Vzz_1e21_V_per_m2": 4.72, "asymmetry": 0.3, "Vzz_axis": "at 69° to its shortest bond (to O)", "isotope": "51V", "quadrupole_coupling_size_MHz": 5.93, "highest_NQR_line_MHz": 1.26}, "O1": {"Vzz_1e21_V_per_m2": -3.43, "asymmetry": 0.63, "isotope": "17O", "quadrupole_coupling_size_MHz": 2.12, "highest_NQR_line_MHz": 0.597}, "O2": {"Vzz_1e21_V_per_m2": 2.38, "asymmetry": 0.71, "isotope": "17O", "quadrupole_coupling_size_MHz": 1.48, "highest_NQR_line_MHz": 0.41}, "O3": {"Vzz_1e21_V_per_m2": -3.61, "asymmetry": 0.82, "isotope": "17O", "quadrupole_coupling_size_MHz": 2.23, "highest_NQR_line_MHz": 0.609}, "O4": {"Vzz_1e21_V_per_m2": 3.12, "asymmetry": 0.57, "isotope": "17O", "quadrupole_coupling_size_MHz": 1.93, "highest_NQR_line_MHz": 0.549}, "O5": {"Vzz_1e21_V_per_m2": 2.63, "asymmetry": 0.95, "isotope": "17O", "quadrupole_coupling_size_MHz": 1.63, "highest_NQR_line_MHz": 0.434}, "O6": {"Vzz_1e21_V_per_m2": -3.54, "asymmetry": 0.29, "isotope": "17O", "quadrupole_coupling_size_MHz": 2.19, "highest_NQR_line_MHz": 0.647}, "O7": {"Vzz_1e21_V_per_m2": -3.28, "asymmetry": 0.51, "isotope": "17O", "quadrupole_coupling_size_MHz": 2.03, "highest_NQR_line_MHz": 0.582}, "O8": {"Vzz_1e21_V_per_m2": 2.5, "asymmetry": 0.62, "isotope": "17O", "quadrupole_coupling_size_MHz": 1.54, "highest_NQR_line_MHz": 0.436}, "O9": {"Vzz_1e21_V_per_m2": 3.46, "asymmetry": 0.15, "isotope": "17O", "quadrupole_coupling_size_MHz": 2.14, "highest_NQR_line_MHz": 0.641}, "O10": {"Vzz_1e21_V_per_m2": -3.72, "asymmetry": 0.76, "isotope": "17O", "quadrupole_coupling_size_MHz": 2.3, "highest_NQR_line_MHz": 0.633}, "O11": {"Vzz_1e21_V_per_m2": 3.52, "asymmetry": 0.92, "isotope": "17O", "quadrupole_coupling_size_MHz": 2.18, "highest_NQR_line_MHz": 0.583}, "O12": {"Vzz_1e21_V_per_m2": -2.68, "asymmetry": 0.55, "isotope": "17O", "quadrupole_coupling_size_MHz": 1.66, "highest_NQR_line_MHz": 0.473}}}, "ground_state": {"method": "r²SCAN+U", "program": "dft", "energy_above_hull_meV_per_atom": 76, "magnetic_order": "ferromagnetic"}, "notes_on_the_results": {"notes": ["By Löwdin's projections, V2's d orbitals hold 3.26 electrons, and dxy + dx²−y² − (dxz + dyz)/2 − dz² is −0.57, with z along the axis of Vzz; V3's d orbitals hold 3.22 electrons, and dxy + dx²−y² − (dxz + dyz)/2 − dz² is −0.07, with z along the axis of Vzz; V5's d orbitals hold 3.21 electrons, and dxy + dx²−y² − (dxz + dyz)/2 − dz² is +0.10, with z along the axis of Vzz. These counts move charge from anions to cations, so they compare only between sites with like neighbours, and to about 0.03 electron. A positive imbalance makes Vzz more positive, but uneven p orbitals, which aren't counted, often outweigh it.", "Where the asymmetry is near 1, Vzz's sign and axis say little.", "The remaining notes are on the crystal's structure and ground state.", "The electrons with a U may settle in several states, and this is the lowest that a search found in this cell."]}, "run_times": {"this_property": ["r²SCAN+U single point with electric field gradients (19 atoms, 192 k-points, spin-polarised): 1.7 min on 16 vCPUs (AMD EPYC).", "r²SCAN+U single point (19 atoms, 192 k-points, spin-polarised): 2.1 min on 16 vCPUs (AMD EPYC).", "Together these used 61 vCPU-minutes."]}}